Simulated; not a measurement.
{"formula": "GdBiCu2O2S2", "space_group": "P4mm", "property": "magnetic ordering temperature, exchange couplings and magnons", "method": {"name": "r²SCAN fit to collinear orders' energies, with a classical Monte Carlo", "program": "The DFT code and UppASD 6.0.2", "known_error": "Our tests had too few crystals with such spins to give its error."}, "notes": ["The couplings are from the energies of collinear orders, with the relaxed crystal held. 14 runs were made, in cells of up to 32 atoms. The k-meshes have 24 to 40 points.", "The Curie–Weiss temperature is much rougher than an ordering temperature, and can have the wrong sign where couplings compete.", "A coupling's neighbours are the number of such pairs that an atom of its first site has, on average.", "With the same couplings, quantum spins S would have mean-field and Curie–Weiss temperatures (S + 1)/S times as large as these classical ones.", "The model leaves out the spins' dipolar energy, which matters where they order at a few kelvin.", "The values leave out spin–orbit coupling.", "The remaining notes are on the crystal's structure and ground state.", "r²SCAN binds monovalent Cu in oxides too weakly against divalent Cu and the metal, by about 0.1 eV for each Cu atom in our test against measurement. So it makes Cu₂O unstable against CuO and Cu, though the real one is stable.", "With spin–orbit coupling a gap in r²SCAN is usually too narrow, so it needn't be nearer the real one than the gap without.", "r²SCAN can choose the wrong magnetic order, or give one to a crystal that really has none."], "caution": "Some of these results are doubtful; see the notes after them.", "structure": {"cell": {"a": 3.844, "c": 8.521}, "sites": [["Gd", "1a", 0, 0, 0], ["Bi", "1b", 0.5, 0.5, 0.2894], ["Cu", "2c", 0.5, 0, 0.6583], ["O", "2c", 0.5, 0, 0.1475], ["S", "1a", 0, 0, 0.4978], ["S", "1b", 0.5, 0.5, 0.8322]], "relaxed_in": "r²SCAN", "starting_structure": "a calculated one from the Open Quantum Materials Database"}, "values": {"neel_temperature_K": 3.2, "mean_field_temperature_K": 8.0, "curie_weiss_temperature_K": -9.1, "model_keeps_the_order": true, "magnon_bandwidth_meV": 0.6, "fastest_magnon_speed_km_per_s": 0.25, "mean_spins_with_what_they_induce_μB": {"Gd": 7.0}, "chief_couplings": [{"pair": "Gd–Gd", "distance_Å": 3.84, "neighbours": 4, "spins": "opposed", "J_meV": -0.55}, {"pair": "Gd–Gd", "distance_Å": 5.44, "neighbours": 4, "spins": "parallel", "J_meV": -0.04}, {"pair": "Gd–Gd", "distance_Å": 7.69, "neighbours": 4, "spins": "parallel", "J_meV": 0.01}]}, "ground_state": {"method": "r²SCAN", "program": "dft", "energy_above_hull_meV_per_atom": 4, "magnetic_order": "antiferromagnetic"}, "notes_on_the_results": {"notes": ["They are fitted to E = −Σ J e·e over pairs of unit vectors, so a positive J favours parallel spins. There are 4 couplings, out to 8.5 Å, which take in those of longer bonds. Of the couplings, 1 is too small to tell from none, and taken as none. The fit misses the energies by 0.01 meV per spin, where those energies span 2.2 meV per spin.", "All of one atom's couplings add up to: Gd +2.06 meV. In such a sum each counts as positive where it favours this order. In the model, parallel spins lie 2.2 meV per spin above this order, with the structure held.", "In the model this order is stable against every small turn, so no spiral, canting or other order lies lower.", "In one direction its order has next to no stiffness, since its layers or chains are hardly coupled or since couplings cancel, and a lone layer or chain of such spins never quite orders. So the Monte Carlo's figure is only an estimate: the temperature at which the order spreads across the finite sample that was simulated, or across one of its layers. Whether and where the real crystal orders would depend on its anisotropy and on quantum fluctuations, which are left out.", "The magnons are from linear spin-wave theory without anisotropy. The long waves' speed in the slowest direction couldn't be settled.", "The remaining notes are on the crystal's structure and ground state.", "At its size, the gap in r²SCAN is typically 20 to 40% too narrow, by our tests, and can be under half the real one."]}, "run_times": {"this_property": ["r²SCAN single point, 10 runs (16 atoms, spin-polarised): from 17 s (36 k-points) to 51 s (40 k-points) on 4 vCPUs (Intel Xeon), summing to 5.4 min.", "r²SCAN single point, 4 runs (32 atoms, 24 k-points, spin-polarised): 22 to 28 s each on 16 vCPUs (Intel Xeon), summing to 1.8 min.", "UppASD, classical Heisenberg Monte Carlo temperature scan with the model's ground state and spin waves (2 spins and 12 couplings per cell, supercells of some thousands of spins): 32 s on 16 vCPUs (AMD EPYC).", "Together these used 58 vCPU-minutes."]}}